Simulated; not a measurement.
{"formula": "Mo3Cr", "space_group": "Fm-3m", "property": "optical response and colour of a metal", "method": {"name": "r²SCAN", "program": "dft", "known_error": "In our tests on 21 metals, its reflectance near 633 nm missed the measured one by 4 percentage points in the median, but by 19 to 28 in copper, TiN and AuAl₂, and in an earlier test by 38 in VN."}, "notes": ["The spectrum is that of independent particles, without local fields or spin–orbit coupling. The free electrons' damping isn't calculated, but taken as 0.1 eV. The transitions between bands are smeared by 0.1 eV, and their lifetimes, which would smooth peaks and dips, are left out.", "A reflectance is a flat surface's at normal incidence, and the colour is that of its mirror reflection in daylight. They and ε are means over polarisations. The film is free-standing and has that mean ε, and the sunlight is AM1.5G. The sphere is far smaller than the wavelength, and a value for a range is a mean over photon energy.", "These are the figures of the magnetic order that is given, and can change much with that order. The plasma energy and colour can be far off if the moments are false.", "The lowest plasmon is taken as the first energy at which ε₁ rises through zero with an ε₂ under 2, or under 5 if that zero is sharp. The strongest peak of energy loss can lie far higher. Over 8 eV ε₁ often grazes zero, so the plasmon can be many eV wide, and another zero could have counted. Its energy hasn't been tested against measurement.", "The remaining notes are on the crystal's structure and ground state.", "r²SCAN puts the magnetic metals Cr, Fe and Co too low in energy beside many of their compounds, so one that has been made can seem unstable, most of all where that element is among its competing phases.", "r²SCAN can give a metal moments that are too large, or that the real one lacks, and can choose the wrong order."], "values": {"unscreened_plasma_energy_of_free_electrons_eV": 5.52, "lowest_plasmon_eV": 11.05, "interband_onset_eV": null, "reflectance_percent": {"450 nm": 61, "550 nm": 60, "633 nm": 60, "650 nm": 60}, "permittivity_at_633_nm": {"ε1": 3.6, "ε2": 33}, "interband_ε2": {"0.5 eV": 73, "0.75 eV": 60, "1 eV": 41, "1.25 eV": 65, "1.5 eV": 40, "2 eV": 32, "3 eV": 27, "5 eV": 18}, "colour_CIELAB": {"L*": 82, "a*": -1, "b*": -1, "C*": 1}, "sunlight_absorbed_by_an_opaque_piece_percent": 35, "daylight_through_a_10_nm_film_percent": 12, "absorption_of_a_small_sphere_in_water_um2_per_um3": {"400 to 700 nm": 8.1, "700 to 1350 nm": 3.2}, "mean_interband_ε2_from_800_to_2500_nm": 57}, "structure": {"cell": {"a": 6.181}, "sites": [["Mo", "4a", 0, 0, 0], ["Mo", "8c", 0.25, 0.25, 0.25], ["Cr", "4b", 0.5, 0.5, 0.5]], "relaxed_in": "r²SCAN", "starting_structure": "a calculated one from the Alexandria database"}, "ground_state": {"method": "r²SCAN", "program": "dft", "energy_above_hull_meV_per_atom": 116, "magnetic_order": "ferrimagnetic"}, "notes_on_the_results": {"notes": ["The mean ε₁ first rises through zero at 0.97 eV, but with an ε₂ of 43 that is too damped to count as a plasmon. The lowest zero that is sharp, or has little loss, is the plasmon at 11.05 eV.", "Up to 8 eV, the mean ε₂ of the transitions between bands has local peaks of 66 at 1.2 eV and 4.1 at 7.7 eV. It is already over 1 at 0.3 eV, the lowest energy that is looked at, so no onset is given. A clear window, in which it stays under 1 just above the plasmon, is looked for only where the plasmon lies under 5 eV.", "The absorption of a small sphere of it in water has no strong, clear peak between 0.5 and 5 eV, but rises to 23 μm² per μm³ by 5 eV. The sphere's plasmon needs ε₁ near −3.5 and a small ε₂."]}, "run_times": {"this_property": ["r²SCAN single point with independent-particle optics (4 atoms, 15×15×15 k-mesh, 68 bands, k·p interpolation between the k-points, spin-polarised): 56 s on 4 vCPUs (AMD EPYC)."]}}